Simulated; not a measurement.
{"formula": "LaRh4Bi12", "space_group": "Im-3", "property": "electric field gradients and quadrupole couplings", "method": {"name": "r²SCAN+rVV10", "program": "dft", "known_error": "In our tests on 74 crystals, 83 quadrupole couplings of various elements lay typically 10% from the measured ones, and within 25% four times in five, though small ones can be far off."}, "notes": ["The gradients are for atoms at rest. Vzz is the tensor's principal value of largest size. A coupling is the size of eQVzz/h, for the isotope's tabulated quadrupole moment Q (Stone, IAEA, INDC(NDS)-0833, 2021, and for Bi arXiv:2503.19488). The gradients are calculated with harder PAW data than usual, which can change the gradients at elements other than Bi by about a tenth.", "Spin–orbit coupling is left out, which can move the gradients at and beside Bi. In our tests it moved some heavy elements' by next to nothing, and Bi's in Bi₂Se₃ by over half."], "caution": "Some of these results are doubtful; see the notes after them.", "structure": {"cell": {"a": 9.736}, "sites": [["La", "2a", 0, 0, 0], ["Rh", "8c", 0.25, 0.25, 0.25], ["Bi", "24g", 0, 0.1591, 0.3344]], "relaxed_in": "r²SCAN+rVV10", "starting_structure": "a calculated one from the Alexandria database"}, "values": {"sites": {"La": {"Vzz_1e21_V_per_m2": 0.0}, "Rh": {"Vzz_1e21_V_per_m2": null}, "Bi": {"Vzz_1e21_V_per_m2": -28.6, "asymmetry": 0.35, "Vzz_axis": "along ⟨100⟩", "isotope": "209Bi", "quadrupole_coupling_size_MHz": 292, "highest_NQR_line_MHz": 48.2}}}, "ground_state": {"method": "r²SCAN+rVV10", "program": "dft", "energy_above_hull_meV_per_atom": 34, "magnetic_order": "none"}, "notes_on_the_results": {"notes": ["In 10²¹ V/m², Vzz comes out as +0.31 (asymmetry 0.00) at Rh. That isn't given as a value, since it changes much with the k-points.", "By Löwdin's projections, Bi's p orbital along the axis of Vzz holds 1.12 electrons, and the two across it 1.03 each on average. These counts move charge from anions to cations, so they compare only between sites with like neighbours, and to about 0.03 electron. In our tests an imbalance of under 0.2 electron followed the gradient poorly.", "The remaining notes are on the crystal's structure and ground state.", "Spin–orbit coupling takes the ground state's density of states at the Fermi level from 0.56 to 0.73 per eV per atom. So large a change may come from a sharp peak, and is then unreliable."]}, "run_times": {"this_property": ["r²SCAN+rVV10 single point with electric field gradients, 2 runs (17 atoms, 800 eV cutoff): 42 s (6×6×6 k-mesh) and 72 s (8×8×8 k-mesh) on 16 vCPUs (AMD EPYC).", "r²SCAN+rVV10 single point (17 atoms, 6×6×6 k-mesh): 13 s on 16 vCPUs (AMD EPYC).", "Together these used 34 vCPU-minutes."]}}